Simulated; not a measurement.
{"formula": "Ba2ScCmO6", "space_group": "Fm-3m", "property": "optical response and colour of a metal", "method": {"name": "r²SCAN", "program": "dft", "known_error": "In our tests on 21 metals, its reflectance near 633 nm missed the measured one by 4 percentage points in the median, but by 19 to 28 in copper, TiN and AuAl₂, and in an earlier test by 38 in VN."}, "notes": ["The spectrum is that of independent particles, without local fields or spin–orbit coupling. The free electrons' damping isn't calculated, but taken as 0.1 eV. The transitions between bands are smeared by 0.1 eV, and their lifetimes, which would smooth peaks and dips, are left out.", "A reflectance is a flat surface's at normal incidence, and the colour is that of its mirror reflection in daylight. They and ε are means over polarisations. The film is free-standing and has that mean ε, and the sunlight is AM1.5G. The sphere is far smaller than the wavelength, and a value for a range is a mean over photon energy. The dip is the lowest clear local minimum from 390 to 750 nm, and its place is only rough.", "The lowest plasmon is taken as the first energy at which ε₁ rises through zero with an ε₂ under 2, or under 5 if that zero is sharp. The strongest peak of energy loss can lie far higher.", "The remaining notes are on the crystal's structure and ground state.", "Nearly all the compounds of Cm from which the hull is built are copies of like elements' compounds, so a missing competing phase is likelier than usual.", "A partly filled 5f shell has several states in r²SCAN, and a calculation can end in one that is up to 0.1 eV per atom above the lowest, with another gap and another ranking of the magnetic orders.", "The ground state's moments on curium are the spins alone, without the orbital moments that spin–orbit coupling brings. The real moments on curium, and their order, may be quite different, or they may vanish.", "r²SCAN can choose the wrong magnetic order in a metal."], "caution": "Some of these results are doubtful; see the notes after them.", "structure": {"cell": {"a": 8.479}, "sites": [["Ba", "8c", 0.25, 0.25, 0.25], ["Sc", "4a", 0, 0, 0], ["Cm", "4b", 0.5, 0.5, 0.5], ["O", "24e", 0.2473, 0, 0]], "relaxed_in": "r²SCAN", "starting_structure": "a guess, made by putting other elements into another crystal's structure, with its cell estimated from like compounds, by learned potentials and a fit to DFT's volumes"}, "values": {"unscreened_plasma_energy_of_free_electrons_eV": 2.18, "polarisation_of_plasmon_and_onset": "in the direction in which the crystal conducts best", "lowest_plasmon_eV": 1.14, "interband_onset_eV": null, "width_of_clear_window_above_plasmon_eV": 0.0, "reflectance_percent": {"450 nm": 15, "550 nm": 10, "633 nm": 10, "650 nm": 10}, "permittivity_at_633_nm": {"ε1": 2.9, "ε2": 1.6}, "dip_in_reflectance": {"wavelength_nm": 600, "reflectance_percent": 9}, "interband_ε2": {"0.5 eV": 1.6, "0.75 eV": 0.47, "1 eV": 0.69, "1.25 eV": 1.8, "1.5 eV": 1.8, "2 eV": 1.3, "3 eV": 1.3, "5 eV": 2.1}, "colour_CIELAB": {"L*": 38, "a*": 3, "b*": -11, "C*": 11}, "sunlight_absorbed_by_an_opaque_piece_percent": 78, "daylight_through_a_10_nm_film_percent": 89, "width_of_hyperbolic_range_eV": null, "absorption_of_a_small_sphere_in_water_um2_per_um3": {"400 to 700 nm": 4.9, "700 to 1350 nm": 13}, "mean_interband_ε2_from_800_to_2500_nm": 1.1}, "ground_state": {"method": "r²SCAN", "program": "dft", "energy_above_hull_meV_per_atom": 12, "magnetic_order": "ferromagnetic"}, "notes_on_the_results": {"notes": ["The DFT code chose how many empty bands to sum for the spectrum, and its ε₁ includes the higher ones' part at each photon energy. The spectrum's run starts from the saved density of an earlier SCF, which was checked to have the ground state's energy and moments. That SCF may have taken several tries, with other starts or solvers. Those count in the run's time, but not in its input, iterations or warnings.", "The free electrons' plasma energy is 2.18 eV (2.7 along c, 2.7 along b and 0.4 along a). The plasmon is given for light polarised in the direction in which the crystal conducts best. With the transitions between bands, the lowest plasmon lies at 1.14 eV, where that polarisation's ε₁ rises through zero and ε₂, with the free electrons' part, is 1.9.", "Up to 8 eV, the mean ε₂ of the transitions between bands has local peaks of 2.0 at 1.7 eV, 4.5 at 4.0 eV, 2.3 at 5.2 eV and 4.8 at 7.0 eV. For light polarised in the direction in which the crystal conducts best, the ε₂ of the transitions between bands is already over 1 at 0.3 eV, the lowest energy that is looked at, so no onset is given. But it falls under 1 higher up. Counting only energies below 5 eV, it stays there longest from 1.69 eV, and that stretch ends at 2.77 eV. It is over 1 at the plasmon, so no clear window, in which it would stay under 1, opens there.", "At 633 nm, depending on the polarisation, the reflectance runs from 7 to 16%, a contrast of 9 points.", "Between 0.5 and 5 eV, a small sphere of it in water absorbs with its most prominent peak at 0.92 eV, where its cross-section for each volume is 51 μm² per μm³ and ε is −3.6 + 1.3i for the polarisation that absorbs most. The sphere's plasmon needs ε₁ near −3.5 and a small ε₂.", "From 0.3 eV, the lowest energy that is looked at, to 1.02 eV the crystal is hyperbolic: ε₁ is negative for one polarisation and positive for another, and in both larger in size than ε₂. The loss matters least at 0.76 eV, where ε is −8.6 + 1.7i at 27° from c and 5.8 + 1.1i along a. Its upper end is set by the negative ε₁, and just beyond it ε is −1.4 + 1.5i at 11° from c.", "These are the figures of the magnetic order that is given, and can change much with that order. The plasma energy and colour can be far off if the moments are false. Correlation, which makes the electrons of a narrow f band heavier, is left out, so the real plasma energies are probably lower. Its magnetic order, with its orbitals, has less symmetry than the structure, and so adds to any difference between polarisations. Domains, or warmth, would average that part out. r²SCAN misplaces the f levels of Cm, so the transitions from or to them are unreliable.", "The order of its spins splits polarisations that the structure makes alike, so its contrast between polarisations and any hyperbolic range may owe something to that order, and aren't given as values.", "The remaining notes are on the crystal's structure and ground state.", "A distortion to a lower symmetry strains the crystal by up to 1.1% and shifts atoms by up to 0.04 Å, which is averaged out in the structure that is given.", "r²SCAN puts the filled 5f levels of curium too high and the empty ones too low, which can close a gap, and then makes its magnetic order unreliable. Such salts are usually insulators, so the real crystal may well have a gap."]}, "run_times": {"this_property": ["r²SCAN single point with independent-particle optics (10 atoms, 600 k-points, k·p interpolation between the k-points, spin-polarised): 20 min on 16 vCPUs (Intel Xeon)."]}}